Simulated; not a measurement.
{"formula": "WSeS", "space_group": "P-3m1", "property": "pair of antisites", "of": {"defect": "S and Se on each other's sites", "charge": 0}, "method": {"name": "r²SCAN+rVV10 supercell, relaxed in a fixed cell", "program": "dft", "known_error": "It wasn't checked against measurement; in our tests larger cells changed it by up to 0.52 eV, and may change it by more where the two atoms aren't neighbours or leave their sites."}, "notes": ["Two nearby atoms of unlike elements, from among S and Se, were exchanged in a supercell of 108 atoms that repeats every 9.7 Å, and all atoms were relaxed in the fixed cell.", "Only the neutral defect was calculated, though in a crystal with a gap a charged one may cost less.", "An element's sites are numbered in the order in which the structure lists them.", "The values leave out spin–orbit coupling.", "The remaining notes are on the crystal's structure and ground state.", "With spin–orbit coupling a gap in r²SCAN+rVV10 is usually too narrow, so it needn't be nearer the real one than the gap without."], "caution": "The crystal's structure or ground state is in some doubt; see the notes after the results.", "structure": {"cell": {"a": 3.232, "c": 25.659}, "sites": [["W", "2d", "1/3", "2/3", 0.1207], ["W", "2d", "1/3", "2/3", 0.6293], ["Se", "2d", "1/3", "2/3", 0.3048], ["Se", "2d", "1/3", "2/3", 0.4365], ["S", "2d", "1/3", "2/3", 0.8191], ["S", "2d", "1/3", "2/3", 0.9393]], "relaxed_in": "r²SCAN+rVV10", "starting_structure": "a calculated one from the Alexandria database"}, "values": {"energy_to_exchange_two_nearby_atoms_eV": -0.13}, "ground_state": {"method": "r²SCAN+rVV10", "program": "dft", "energy_above_hull_meV_per_atom": 13, "magnetic_order": "none"}, "notes_on_the_results": {"notes": ["The cheapest pair is S1–Se1 (3.69 Å), whose exchange takes −0.13 eV. Since that is below zero, the crystal is lower with some atoms exchanged than in this order.", "The mean distance to the atoms that were nearest to each site goes from 2.42 to 2.54 Å with Se on S1's site (3 W) and from 2.52 to 2.40 Å with S on Se1's site (3 W).", "The crystal's gap in r²SCAN+rVV10 is 0.85 eV, and the swap leaves no level deep in it, and no free electrons or holes.", "A learned potential (PET-OMat) gave DFT its first guesses, and found no other low minimum by pushing the atoms around this pair, leaving aside any in which it goes back. Also relaxed: S1–Se2 (7.55 Å), 0.01 eV higher; S2–Se1 (7.29 Å), 0.01 eV higher; S2–Se1 (6.54 Å), 0.01 eV higher; S1–Se2 (6.82 Å), 0.01 eV higher. The relaxation kept any symmetry that the pair has, which may be all that stops its atoms from going back.", "The remaining notes are on the crystal's structure and ground state.", "At its size, the gap in r²SCAN+rVV10 is typically 20 to 40% too narrow, by our tests, and can be under half the real one."]}, "run_times": {"this_property": ["The learned potential PET-OMat, relaxations of a supercell with an antisite pair (108 atoms, 5 defect positions): 50 s on 16 vCPUs (AMD EPYC).", "r²SCAN+rVV10 relaxation in a fixed cell, 6 runs (108 atoms, 9 k-points): from 91 s to 2.1 min (both of those: 5 steps) on 16 vCPUs (AMD EPYC), summing to 11 min.", "r²SCAN+rVV10 single point, 16 runs: from 25 s (12 atoms, 324 k-points) to 2.8 min (108 atoms, 36 k-points) on 16 vCPUs (AMD EPYC), summing to 35 min.", "r²SCAN+rVV10 single point (12 atoms, 81 k-points): 7 s on 4 vCPUs (AMD EPYC).", "Together these used 12 vCPU-hours.", "Its runs, timed or not, include those on the perfect crystal."]}}